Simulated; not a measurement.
{"formula": "Ba8PtAg2In", "space_group": "P2/m", "property": "orbital make-up of the electronic states", "method": {"name": "r²SCAN, with Löwdin's projections of the states", "program": "our DFT code", "known_error": "In our tests on 61 crystals, our DFT code and VASP agreed within 0.05 eV on a centre and 1 point on a share nine times in ten, but another choice of orbitals often changes a share by 10 to 60% of itself, and typically moves a centre by 0.1 eV, or by 0.3 for an early metal's d and 0.7 for a metal's p."}, "notes": ["Our DFT code projects the states on free atoms' orbitals, made orthogonal by Löwdin's method, and our own script averages over energy, so counts and shares are approximate.", "A shell's centre is the mean energy of the middle 80% of its filled states, over all its element's atoms, and its marks are the means around their 10% and 90% points. Its count includes its share of the bonds, so a formally empty shell has one too.", "Energies are from the Fermi level, and states are counted down to −12 eV, or −17 for Ba 5p, In 5s and In 5p. A shell may have gaps between its marks, so its centre is a mean and needn't be a level. Weight in a distant band can pull a mark far out, and the centre too.", "Densities of states are of both spins, and are converged to about 5%, except beside narrow peaks and in dips. Those at the Fermi level are averaged over about 0.1 eV, so beside a steep edge they take in its tail.", "The rest of the states lies in shells that aren't named, such as most elements' outer s, or in no orbital, as between the atoms. Most metals' empty p shells aren't projected on, so their neighbours' counts and shares take in part of that weight.", "The empty d shell of Ba is projected on for the shares, and not for the counts.", "The d shell of Ba is wide enough to take in part of the neighbours' states, so its weight at the Fermi level can be too high.", "These states are calculated without spin–orbit coupling, which would split Ba 5p, In 5p and Pt 5d."], "structure": {"cell": {"a": 7.79, "b": 10.016, "c": 7.966, "beta": 91.08}, "sites": [["Ba", "2m", 0.2629, 0, 0.691], ["Ba", "2n", 0.2761, 0.5, 0.6661], ["Ba", "4o", 0.2172, 0.2247, 0.1731], ["Pt", "1a", 0, 0, 0], ["Ag", "2l", 0.5, 0.2427, 0.5], ["In", "1b", 0, 0.5, 0]], "relaxed_in": "r²SCAN", "starting_structure": "a calculated one from the Alexandria database"}, "values": {"filled_shells": {"Ba 5p": {"electrons_per_atom": 6.0, "centre_eV": -14.63, "lower_mark_eV": -14.9, "upper_mark_eV": -14.4}, "Pt 5d": {"electrons_per_atom": 9.5, "centre_eV": -3.15, "lower_mark_eV": -3.2, "upper_mark_eV": -3.0}, "Ag 4d": {"electrons_per_atom": 9.9, "centre_eV": -5.13, "lower_mark_eV": -5.2, "upper_mark_eV": -5.1}, "In 5s": {"electrons_per_atom": 1.8, "centre_eV": -5.07, "lower_mark_eV": -5.3, "upper_mark_eV": -3.0}, "In 5p": {"electrons_per_atom": 3.3, "centre_eV": -0.83, "lower_mark_eV": -3.0, "upper_mark_eV": -0.2}}, "states_at_the_fermi_level_per_eV_per_atom": 0.95, "mean_states_per_eV_per_atom_in_ranges_from_the_fermi_level": {"−1.5 to 0 eV": 0.72, "−0.3 to 0 eV": 0.75, "0 to 0.3 eV": 0.98, "0 to 1.5 eV": 1.49}, "shares_at_the_fermi_level_percent": {"Ba 5d": 63, "In 5p": 12, "In 5s": 1, "the rest": 23}, "states_at_the_fermi_level_per_eV_per_atom_of_its_element": {"Ba 5d": 0.9, "Pt 5d": 0.051, "Ag 4d": 0.014, "In 5s": 0.07, "In 5p": 1.38}}, "ground_state": {"method": "r²SCAN", "program": "our DFT code", "energy_above_hull_meV_per_atom": 93, "magnetic_order": "none"}, "notes_on_the_results": {"notes": ["Within 1.5 eV of the Fermi level the density of states, per eV and atom and averaged over about 0.1 eV, is highest (2.35) at +0.70 eV. It stays above half of that from +0.33 to +1.48 eV. Unaveraged, it is under 0.002, as in a gap or a very light band, from about −2.48 to −1.48 eV."]}, "run_times": {"this_property": ["Our DFT code, r²SCAN single point with density of states, 2 runs (12 atoms, 100 k-points, 567-point k-mesh for the density of states): 59 s to 2.5 min each on 16 vCPUs.", "Of these, the runs added for the analysis of the shells (methods run: r²SCAN) used 40 vCPU-minutes.", "Of these, the runs added for the analysis of the Fermi level (methods run: r²SCAN) used 16 vCPU-minutes.", "A calculation may also rest on runs that weren't added for it."]}}